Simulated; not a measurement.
{"formula": "Cu2TiIn", "space_group": "Fm-3m", "property": "surface energy and work function", "of": {"face": "(1 0 0)", "terminations": ["2 Cu, with TiIn at 1.55 Å beneath it as cut", "TiIn, with 2 Cu at 1.55 Å beneath it as cut"]}, "method": {"name": "r²SCAN on a slab", "program": "dft", "known_error": "In our r²SCAN tests, work functions were 0.2 eV too low on average and up to 0.7 (37 faces of 16 crystals), and five elements' mean surface energies within 21% of measurement; compounds' are untested."}, "notes": ["The surface stress is rough: in our test on one face of a metal, it went from 0.8 to 1.9 N/m with the mesh and the thickness.", "The cut breaks 20.8 Cu–In (2.68 Å), 20.8 Cu–Ti (2.68 Å), 10.4 Cu–Cu (3.10 Å) and 10.4 Ti–In (3.10 Å) bonds per nm², for the two new faces together.", "The slab's two sides differ, so its energy and stress are their means, and any pair of numbers is in the order of the terminations.", "The slab is bare and stoichiometric. A learned potential (PET-OMat) chose its cut and starting positions, from which r²SCAN relaxed it, with its middle held. A reconstruction may have been missed, and no other thickness was tried."], "values": {"mean_surface_energy_J_per_m2": 1.78, "work_function_eV": [4.51, 4.16], "mean_tensile_surface_stress_averaged_over_directions_N_per_m": 2.8, "outer_atoms_move_out_from_slab_middle_A": [{"Cu": -0.08}, {"Ti": -0.1, "In": 0.17}]}, "structure": {"cell": {"a": 6.198}, "sites": [["Cu", "8c", 0.25, 0.25, 0.25], ["Ti", "4a", 0, 0, 0], ["In", "4b", 0.5, 0.5, 0.5]], "relaxed_in": "r²SCAN", "starting_structure": "a measured one from the Crystallography Open Database", "slab": {"atoms": 20, "thickness_A": 15.5, "surface_cell": {"a": 4.38, "b": 4.38, "gamma": 90.0}}}, "ground_state": {"method": "r²SCAN", "program": "dft", "energy_above_hull_meV_per_atom": 3, "magnetic_order": "none"}, "notes_on_the_results": {"notes": ["Another cut of this face gives 1.75 J/m²."]}, "run_times": {"this_property": ["The learned potential PET-OMat, first guess at the structure, which DFT may not use (4 atoms): 8 s on 4 vCPUs (Intel Xeon).", "The learned potential PET-OMat, screening and relaxations of candidate slabs, 3 runs (at most 112 atoms): from 24 s (1 face) to 1.8 min (8 faces) on 16 vCPUs (AMD EPYC), summing to 2.7 min.", "r²SCAN relaxation in a fixed cell, 5 runs (cell with vacuum): from 19 s (16 atoms, 81 k-points, 6 steps) to 62 s (32 atoms, 45 k-points, 5 steps) on 16 vCPUs, summing to 3.1 min.", "r²SCAN single point, 6 runs: from 26 s (4 atoms, 3,211 k-points) to 2.0 min (8 atoms, 1,976 k-points) on 4 vCPUs, summing to 6.8 min.", "r²SCAN single point (32 atoms, 104 k-points, cell with vacuum): 4 s on one H100 GPU.", "r²SCAN single point, 3 runs: from 25 s (20 atoms, 169 k-points, cell with vacuum) to 59 s (40 atoms, 91 k-points, cell with vacuum) on 16 vCPUs (AMD EPYC), summing to 2.0 min.", "Together these used 2.5 vCPU-hours and 4 s of an H100.", "These runs were for 5 cuts of its faces together."]}}